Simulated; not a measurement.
{"formula": "C4H10N2O10Zn", "space_group": "C2/c", "property": "electric field gradients and quadrupole couplings", "method": {"name": "r²SCAN+rVV10", "program": "dft", "known_error": "In our tests on 74 crystals, 83 quadrupole couplings of various elements lay typically 10% from the measured ones, and within 25% four times in five, though small ones can be far off."}, "notes": ["The gradients are for atoms at rest. Vzz is the tensor's principal value of largest size. A coupling is the size of eQVzz/h, for the isotope's tabulated quadrupole moment Q (Stone, IAEA, INDC(NDS)-0833, 2021). A site's number counts its element's sites in the structure's order.", "Our tests had no ²H, and no ¹⁴N in a molecule. Where water or a CH₃, NH₃ or NH₄ group turns, a measured coupling is an average, and can be far smaller.", "The remaining notes are on the crystal's structure and ground state.", "The gap in r²SCAN+rVV10 is typically 20 to 30% too narrow, by our tests."], "caution": "Some of these results are doubtful; see the notes after them.", "values": {"sites": {"N": {"Vzz_1e21_V_per_m2": 0.81, "asymmetry": 0.13, "Vzz_axis": "towards a neighbouring O", "isotope": "14N", "quadrupole_coupling_size_MHz": 0.399, "highest_NQR_line_MHz": 0.312}, "H1": {"Vzz_1e21_V_per_m2": 2.63, "asymmetry": 0.05, "isotope": "2H", "quadrupole_coupling_size_MHz": 0.181, "highest_NQR_line_MHz": 0.138}, "H2": {"Vzz_1e21_V_per_m2": 3.23, "asymmetry": 0.15, "isotope": "2H", "quadrupole_coupling_size_MHz": 0.223, "highest_NQR_line_MHz": 0.176}, "H3": {"Vzz_1e21_V_per_m2": 2.63, "asymmetry": 0.08, "isotope": "2H", "quadrupole_coupling_size_MHz": 0.182, "highest_NQR_line_MHz": 0.14}, "H4": {"Vzz_1e21_V_per_m2": 3.2, "asymmetry": 0.14, "isotope": "2H", "quadrupole_coupling_size_MHz": 0.221, "highest_NQR_line_MHz": 0.173}, "H5": {"Vzz_1e21_V_per_m2": 2.63, "asymmetry": 0.07, "isotope": "2H", "quadrupole_coupling_size_MHz": 0.182, "highest_NQR_line_MHz": 0.139}, "Zn": {"Vzz_1e21_V_per_m2": 3.01, "asymmetry": 0.96, "isotope": "67Zn", "quadrupole_coupling_size_MHz": 8.88, "highest_NQR_line_MHz": 2.36}, "C1": {"Vzz_1e21_V_per_m2": 3.99, "asymmetry": 0.18}, "C2": {"Vzz_1e21_V_per_m2": 4.53, "asymmetry": 0.27}, "O1": {"Vzz_1e21_V_per_m2": -16.1, "asymmetry": 0.86, "isotope": "17O", "quadrupole_coupling_size_MHz": 9.94, "highest_NQR_line_MHz": 2.69}, "O2": {"Vzz_1e21_V_per_m2": 22.1, "asymmetry": 0.39, "isotope": "17O", "quadrupole_coupling_size_MHz": 13.7, "highest_NQR_line_MHz": 4.0}, "O3": {"Vzz_1e21_V_per_m2": -15.2, "asymmetry": 0.89, "isotope": "17O", "quadrupole_coupling_size_MHz": 9.38, "highest_NQR_line_MHz": 2.53}, "O4": {"Vzz_1e21_V_per_m2": -20.5, "asymmetry": 0.99, "isotope": "17O", "quadrupole_coupling_size_MHz": 12.7, "highest_NQR_line_MHz": 3.36}, "O5": {"Vzz_1e21_V_per_m2": 21.0, "asymmetry": 0.88, "isotope": "17O", "quadrupole_coupling_size_MHz": 13.0, "highest_NQR_line_MHz": 3.5}}}, "structure": {"cell": {"a": 13.507, "b": 7.086, "c": 9.852, "beta": 91.21}, "sites": [["N", "8f", 0.1539, 0.0829, 0.2736], ["H", "8f", 0.0295, 0.3759, 0.1209], ["H", "8f", 0.0617, 0.172, 0.4865], ["H", "8f", 0.1621, 0.2599, 0.9862], ["H", "8f", 0.174, 0.3561, 0.7622], ["H", "8f", 0.1711, 0.5117, 0.9788], ["Zn", "4e", 0, 0.8125, 0.25], ["C", "8f", 0.0238, 0.4031, 0.0116], ["C", "8f", 0.1259, 0.3893, 0.9512], ["O", "8f", 0.0392, 0.2658, 0.5526], ["O", "8f", 0.0807, 0.0311, 0.3474], ["O", "8f", 0.1107, 0.3827, 0.8062], ["O", "8f", 0.1574, 0.0241, 0.1563], ["O", "8f", 0.2176, 0.1885, 0.3252]], "relaxed_in": "r²SCAN+rVV10", "starting_structure": "a measured one from the Crystallography Open Database"}, "ground_state": {"method": "r²SCAN+rVV10", "program": "dft", "energy_above_hull_meV_per_atom": 477, "magnetic_order": "none"}, "notes_on_the_results": {"notes": ["Among the atoms of N, Vzz lies along 2 different directions.", "By Löwdin's projections, N's p orbital along the axis of Vzz holds 0.99 electrons, and the two across it 1.07 each on average. These counts move charge from anions to cations, so they compare only between sites with like neighbours, and to about 0.03 electron. In our tests an imbalance of under 0.2 electron followed the gradient poorly.", "Where the asymmetry is near 1, Vzz's sign and axis say little."]}, "run_times": {"this_property": ["r²SCAN+rVV10 single point with electric field gradients (54 atoms, 96 k-points): 24 s on 16 vCPUs (AMD EPYC).", "r²SCAN+rVV10 single point (54 atoms, 96 k-points): 33 s on 16 vCPUs (AMD EPYC).", "Together these used 15 vCPU-minutes."]}}